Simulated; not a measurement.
{"material": "amorphous SiO₂/largely crystalline HfO₂ with an oxide layer of 75% Eu and 25% Ga", "family": "dipole layers between amorphous silica and largely crystalline hafnia", "design": {"dopant": "Ga", "codopant": "Eu", "share": 75}, "added_cations_1e14_per_cm2": {"Eu": 5.44, "Ga": 1.81}, "method": "Learned potentials made this structure. NEP89 quenched the two films, and PET-MAD relaxed them, and then, with every mass set to 25 u, melted the middle of the stack at 5000 K, held it at 3200 K for 4.5 ps, cooled it to 1400 K in 9 ps and then to 100 K, and relaxed it. r²SCAN in VASP at 420 eV (PAW, Γ point, dipole correction) then relaxed it for up to 12 steps, towards 0.12 eV/Å. Atoms tagged 0 stayed where the potentials put them, and those tagged 2 moved as one body. A threshold shift is the vacuum step of a blank, which is the same stack with a layer of HfO₂, less this stack's. The learned potential is poor for open 4f shells, so it melted Y in place of Eu, and only the DFT relaxation tells the two apart. There Eu is trivalent, with its 4f electrons held in the core, so their levels are left out of the gap. Our DFT code has no PAW file of Eu, Gd or Yb with 4f in the core, so VASP calculated these cells. The undoped ones are our DFT code's.", "check_against_measurements": "This method missed its check: for six elements, differences between mean shifts were 0.32 V off, where 0.25 was allowed and predicting no change gives 0.44. That supports a large change's direction, and not its size. The other quantities are unchecked. No measured shift was compared for Eu. No measured shift was compared for Ga.", "limits": "There is no silicon channel, gate metal or fixed charge, and the layer was put at the interface by hand. The potentials have no explicit long-range electrostatics. PET-MAD's energies favour large dipoles more than r²SCAN's do, so it probably exaggerates differences between layers. The slab's free faces can set its gap. The melt's height is fixed by an assumed volume for each oxide, which the added thickness mostly repeats.", "note": "This is one small glass. Its step scatters from glass to glass by 0.6 to 1.2 V, depending on the layer, so only the mean of many is a prediction. A state's shares are of its weight inside VASP's PAW spheres, and another division would give other shares.", "zero_of_the_shifts": "The blank only adds HfO₂ to HfO₂, which should shift nothing, yet its vacuum step lies 0.26 ± 0.05 V from that of the stack with no layer, for an unknown cause. So the zero of these shifts is unsure by about that much, and those from the blank were mostly more negative than the measured ones.", "threshold_shift_of_all_cells_V": {"mean": -0.338, "standard_error": 0.074, "cells": 128, "mean_from_the_stack_with_no_layer": -0.073}, "r2SCAN": {"vacuum_step_hafnia_less_silica_eV": -1.237, "slab_gap_eV": 4.136, "highest_filled_state_shares": {"O": 0.9, "Si": 0.0, "Hf": 0.07, "Eu": 0.03, "Ga": 0.0}, "lowest_empty_state_shares": {"O": 0.15, "Si": 0.0, "Hf": 0.84, "Eu": 0.01, "Ga": 0.0}, "threshold_shift_V": -0.465, "largest_force_left_eV_per_angstrom": 0.091, "dopants": {"Eu": {"effective_coordination_number": 4.97, "oxygen_bond_angstrom": 2.28, "share_of_its_oxygens_on_Si": 0.41, "share_of_its_oxygens_on_Hf": 0.59}, "Ga": {"effective_coordination_number": 4.03, "oxygen_bond_angstrom": 1.848, "share_of_its_oxygens_on_Si": 0.57, "share_of_its_oxygens_on_Hf": 0.29}}, "Si_O_Si_bridges": 41, "oxygens_on_one_Si": 14, "O_O_bonds": 0}, "structure_from_the_learned_potentials": {"cell_angstrom": [10.5, 10.5, 29.0], "elements": "O O O O O Si Si Si Si O Si Si O O O O O O O O Si Si O O Si Si O O O O Si O O Si Si O O Si O O Si Si Si Si O Si O O O O O O Si Si O O O Si O O O O O Si O O O O O Si O O Hf O Hf Hf Hf Hf O O O O O O O O O O O Hf O O O O O O O O O O O O O O Hf Hf Hf O O O O O Hf Hf Hf O O O O O Hf Hf Hf Hf Hf Hf O Hf O Hf Hf O O O O O Hf Hf O O Hf O O O O Eu Eu Eu O Eu O O O O O O O Ga Eu O O O Ga Eu", "tags": "01101001111001001110010101100011110000111111101110000111000000000011100122111121112121122122212112121221121221212121121212212222112211112122211211111111111111111111", "positions_angstrom": [[1.5, 6.109, 8.573], [3.391, 8.27, 14.474], [6.004, 2.043, 15.107], [9.453, 1.032, 5.246], [1.169, 4.534, 10.829], [4.208, 8.184, 6.251], [9.647, 2.476, 6.041], [8.511, 4.909, 13.444], [10.032, 9.636, 10.546], [3.796, 9.3, 10.422], [7.744, 3.767, 9.412], [3.072, 6.487, 8.44], [7.533, 4.379, 7.942], [2.686, 10.386, 12.547], [8.498, 3.562, 5.628], [2.8, 2.696, 7.565], [2.326, 1.339, 10.01], [1.93, 2.295, 12.566], [5.054, 7.964, 12.288], [9.347, 2.106, 7.604], [7.524, 4.675, 6.356], [10.115, 4.766, 10.715], [7.769, 8.031, 7.685], [0.44, 0.144, 11.522], [6.704, 9.218, 7.715], [0.207, 7.081, 8.956], [8.117, 8.951, 14.005], [3.265, 4.152, 5.481], [8.193, 6.123, 5.971], [9.105, 8.671, 5.445], [1.913, 0.937, 11.585], [6.187, 2.877, 12.073], [9.273, 0.277, 9.684], [6.934, 1.634, 11.31], [9.963, 10.041, 5.757], [0.976, 9.902, 5.238], [5.645, 8.907, 6.53], [2.952, 1.328, 8.43], [5.814, 0.479, 10.996], [9.004, 8.866, 11.488], [6.087, 4.45, 11.756], [3.769, 7.837, 11.136], [4.868, 8.55, 13.928], [5.11, 0.742, 15.103], [9.826, 6.267, 10.066], [2.338, 2.895, 6.008], [8.118, 1.134, 12.231], [3.751, 6.742, 9.924], [6.862, 4.775, 10.352], [3.351, 7.867, 7.604], [0.69, 3.065, 5.876], [9.98, 10.101, 7.38], [4.397, 5.188, 6.119], [4.998, 10.225, 9.837], [5.969, 9.123, 9.149], [7.011, 5.345, 12.818], [5.934, 4.643, 5.916], [2.359, 10.478, 5.853], [3.961, 5.355, 7.687], [3.424, 9.337, 5.431], [2.252, 0.192, 7.485], [2.692, 1.472, 5.258], [4.458, 0.77, 8.693], [8.807, 7.499, 6.578], [10.143, 7.243, 7.441], [4.354, 6.725, 5.504], [0.412, 8.568, 9.642], [9.326, 3.782, 9.722], [7.269, 2.259, 9.794], [9.003, 0.622, 8.161], [7.481, 0.161, 7.731], [2.465, 7.453, 12.028], [3.914, 4.986, 23.333], [5.064, 3.235, 23.758], [8.007, 8.307, 19.615], [5.665, 10.471, 18.343], [1.977, 2.148, 14.726], [7.463, 8.978, 15.902], [10.314, 3.245, 23.762], [1.706, 10.188, 20.139], [0.885, 5.165, 18.155], [6.884, 1.597, 17.998], [2.622, 3.243, 23.709], [4.337, 1.258, 18.993], [5.384, 4.986, 21.944], [9.545, 1.329, 18.427], [1.511, 8.435, 17.869], [5.383, 8.488, 21.942], [10.31, 10.244, 23.757], [2.624, 8.429, 19.574], [7.868, 10.242, 23.707], [7.91, 8.492, 21.75], [5.385, 1.49, 21.939], [0.789, 6.496, 15.896], [2.619, 10.24, 23.704], [0.552, 0.883, 14.988], [2.58, 4.252, 14.47], [2.663, 1.495, 21.75], [8.398, 3.964, 14.686], [2.661, 8.494, 21.745], [9.067, 6.531, 19.239], [5.061, 10.239, 23.754], [5.058, 6.737, 23.757], [6.75, 3.266, 20.145], [2.449, 5.244, 19.543], [1.249, 10.245, 22.232], [2.544, 1.414, 19.592], [7.912, 4.991, 21.752], [10.31, 6.741, 23.758], [1.276, 6.824, 20.048], [7.867, 6.745, 23.708], [6.54, 5.018, 17.84], [6.502, 3.239, 22.232], [8.017, 1.735, 19.654], [1.252, 3.245, 22.234], [6.855, 8.496, 17.924], [6.677, 6.7, 20.056], [7.914, 1.494, 21.751], [6.986, 10.255, 19.999], [7.871, 3.242, 23.709], [0.068, 3.102, 18.315], [3.911, 8.488, 23.33], [9.162, 8.492, 23.335], [7.89, 4.839, 19.396], [6.498, 6.738, 22.233], [9.165, 4.991, 23.336], [2.617, 6.744, 23.7], [3.917, 1.488, 23.333], [9.621, 8.956, 18.71], [2.021, 5.009, 16.257], [6.5, 10.24, 22.232], [0.133, 8.494, 21.945], [5.239, 10.152, 13.867], [9.356, 3.352, 19.99], [1.485, 1.446, 17.963], [4.3, 8.956, 18.677], [9.165, 1.494, 23.336], [10.479, 7.138, 17.917], [0.135, 1.497, 21.946], [2.662, 4.988, 21.748], [1.247, 6.742, 22.229], [1.081, 3.288, 16.304], [8.883, 3.981, 17.664], [0.133, 4.993, 21.943], [9.016, 6.451, 13.701], [7.189, 3.302, 16.414], [9.4, 0.125, 13.632], [0.047, 10.406, 17.148], [4.593, 4.942, 11.838], [2.602, 4.651, 12.304], [9.154, 7.784, 16.391], [3.44, 5.239, 17.68], [3.543, 1.16, 15.325], [9.441, 4.482, 12.186], [8.662, 0.02, 15.935], [5.676, 10.224, 16.321], [0.403, 8.78, 13.967], [10.088, 7.402, 14.814], [5.286, 6.741, 18.266], [1.701, 3.288, 19.934], [3.798, 6.679, 19.824], [6.014, 7.788, 14.777], [2.085, 8.815, 13.305], [7.508, 7.689, 12.478]]}, "structure_after_r2SCAN": {"cell_angstrom": [10.5, 10.5, 29.0], "elements": "O O O O O Si Si Si Si O Si Si O O O O O O O O Si Si O O Si Si O O O O Si O O Si Si O O Si O O Si Si Si Si O Si O O O O O O Si Si O O O Si O O O O O Si O O O O O Si O O Hf O Hf Hf Hf Hf O O O O O O O O O O O Hf O O O O O O O O O O O O O O Hf Hf Hf O O O O O Hf Hf Hf O O O O O Hf Hf Hf Hf Hf Hf O Hf O Hf Hf O O O O O Hf Hf O O Hf O O O O Eu Eu Eu O Eu O O O O O O O Ga Eu O O O Ga Eu", "tags": "01101001111001001110010101100011110000111111101110000111000000000011100122111121112121122122212112121221121221212121121212212222112211112122211211111111111111111111", "positions_angstrom": [[1.5, 6.109, 8.573], [3.457, 8.417, 14.427], [6.014, 2.21, 14.838], [9.453, 1.032, 5.246], [1.27, 4.443, 10.613], [4.208, 8.184, 6.251], [9.647, 2.476, 6.041], [8.705, 4.862, 13.39], [10.065, 9.646, 10.511], [3.739, 9.288, 10.321], [7.726, 3.769, 9.405], [3.072, 6.487, 8.44], [7.533, 4.379, 7.942], [2.764, 10.456, 12.436], [8.498, 3.562, 5.628], [2.8, 2.696, 7.565], [2.321, 1.373, 9.973], [1.849, 2.348, 12.506], [5.044, 8.056, 12.211], [9.347, 2.106, 7.604], [7.524, 4.675, 6.356], [10.217, 4.705, 10.622], [7.769, 8.031, 7.685], [0.472, 0.151, 11.477], [6.704, 9.218, 7.715], [0.218, 7.081, 8.944], [8.318, 8.915, 13.961], [3.265, 4.152, 5.481], [8.193, 6.123, 5.971], [9.105, 8.671, 5.445], [1.914, 1.003, 11.541], [5.985, 2.88, 11.93], [9.301, 0.304, 9.677], [6.829, 1.666, 11.229], [9.963, 10.041, 5.757], [0.976, 9.902, 5.238], [5.645, 8.907, 6.53], [2.952, 1.328, 8.43], [5.78, 0.448, 10.97], [9.004, 8.879, 11.414], [6.113, 4.47, 11.765], [3.762, 7.872, 11.1], [4.91, 8.69, 13.818], [5.119, 0.914, 14.903], [9.865, 6.225, 10.041], [2.338, 2.895, 6.008], [8.058, 1.273, 12.13], [3.715, 6.709, 9.947], [6.881, 4.798, 10.356], [3.351, 7.867, 7.604], [0.69, 3.065, 5.876], [9.98, 10.101, 7.38], [4.397, 5.188, 6.119], [4.975, 10.206, 9.807], [5.962, 9.104, 9.142], [7.166, 5.199, 12.821], [5.934, 4.643, 5.916], [2.359, 10.478, 5.853], [3.961, 5.355, 7.687], [3.424, 9.337, 5.431], [2.252, 0.192, 7.485], [2.692, 1.472, 5.258], [4.458, 0.77, 8.693], [8.807, 7.499, 6.578], [10.143, 7.243, 7.441], [4.354, 6.725, 5.504], [0.442, 8.564, 9.624], [9.3, 3.73, 9.74], [7.185, 2.27, 9.715], [9.003, 0.622, 8.161], [7.481, 0.161, 7.731], [2.468, 7.498, 12.023], [3.942, 5.203, 23.099], [5.092, 3.452, 23.523], [8.02, 8.505, 19.421], [5.673, 10.691, 18.163], [1.969, 2.34, 14.596], [7.478, 9.188, 15.774], [10.342, 3.461, 23.527], [1.745, 10.412, 19.911], [0.896, 5.353, 17.996], [6.922, 1.766, 17.797], [2.65, 3.459, 23.474], [4.381, 1.517, 18.775], [5.413, 5.203, 21.71], [9.569, 1.54, 18.238], [1.551, 8.62, 17.674], [5.412, 8.704, 21.707], [10.339, 10.46, 23.522], [2.646, 8.649, 19.37], [7.897, 10.459, 23.473], [7.939, 8.708, 21.516], [5.413, 1.706, 21.704], [0.75, 6.676, 15.771], [2.648, 10.456, 23.47], [0.604, 1.031, 14.868], [2.538, 4.428, 14.329], [2.692, 1.711, 21.515], [8.677, 3.853, 14.582], [2.69, 8.71, 21.51], [9.067, 6.732, 19.057], [5.09, 10.455, 23.52], [5.087, 6.953, 23.522], [6.768, 3.471, 19.92], [2.467, 5.446, 19.339], [1.278, 10.461, 21.997], [2.592, 1.637, 19.381], [7.941, 5.207, 21.518], [10.338, 6.957, 23.523], [1.291, 7.042, 19.828], [7.896, 6.962, 23.473], [6.565, 5.204, 17.646], [6.531, 3.455, 21.998], [8.04, 1.946, 19.448], [1.281, 3.462, 21.999], [6.884, 8.741, 17.737], [6.688, 6.915, 19.841], [7.942, 1.71, 21.516], [6.989, 10.47, 19.801], [7.9, 3.459, 23.474], [0.089, 3.296, 18.142], [3.94, 8.704, 23.096], [9.19, 8.708, 23.101], [7.914, 5.044, 19.195], [6.527, 6.955, 21.998], [9.194, 5.207, 23.102], [2.646, 6.96, 23.466], [3.946, 1.705, 23.098], [9.674, 9.134, 18.622], [1.971, 5.188, 16.096], [6.529, 10.456, 21.997], [0.162, 8.71, 21.711], [5.302, 10.277, 13.708], [9.371, 3.554, 19.804], [1.527, 1.67, 17.774], [4.305, 9.219, 18.498], [9.194, 1.71, 23.102], [10.517, 7.329, 17.799], [0.164, 1.714, 21.711], [2.691, 5.205, 21.513], [1.276, 6.959, 21.994], [1.035, 3.479, 16.146], [8.911, 4.203, 17.511], [0.162, 5.209, 21.709], [9.075, 6.433, 13.679], [7.203, 3.449, 16.234], [9.42, 0.304, 13.523], [0.114, 10.56, 16.974], [4.71, 5.162, 11.944], [2.606, 4.988, 12.18], [9.171, 8.038, 16.328], [3.423, 5.387, 17.48], [3.557, 1.337, 15.104], [9.699, 4.513, 12.162], [8.613, 0.252, 15.757], [5.67, 10.423, 16.145], [0.453, 8.932, 13.896], [10.012, 7.61, 14.708], [5.286, 6.942, 17.993], [1.72, 3.489, 19.736], [3.792, 6.897, 19.592], [6.082, 7.935, 14.643], [2.128, 8.949, 13.275], [7.527, 7.65, 12.43]]}, "run_times": ["melt and quench of 2 cells with the learned potential PET-MAD, 64 runs (164 atoms): 2,820 to 4,438 s each on 4 vCPUs (AMD EPYC, Intel Xeon).", "r²SCAN relaxation in VASP, 128 runs (164 atoms): 998 to 4,667 s each on 16 vCPUs (AMD EPYC, Intel Xeon).", "HSE06 single point in VASP, 4 runs (164 atoms): 1,735 to 1,908 s each on 16 vCPUs (AMD EPYC, Intel Xeon)."]}